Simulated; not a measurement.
{"formula": "Ta2VMo3", "space_group": "P4/mmm", "property": "relaxed structure and formation energy", "method": {"name": "r²SCAN", "program": "dft", "known_error": "On alloys and other crystals with few anions or none in our tests, it missed measured formation enthalpies by 0.05 eV per atom and volumes by 1.5% on average. Its competing phases and elements may have used any of our builds. Put on one zero, their energies agreed within 0.13 meV per atom in nine of ten, but about one magnetic run in fifty ended in another state."}, "notes": ["A learned potential took the relaxation's first steps, and DFT finished it. No distortion of lower symmetry was looked for, except any that an order of spins or orbitals brings, so the crystal may be unstable against one.", "The values with spin–orbit coupling rest on a further run, with no atom moved. All the others leave it out.", "The hull is built from a list of measured and predicted phases of these elements, in the same method. Most of those were relaxed by a learned potential and then loosely by DFT, which in a few left the potential's cell as it was.", "In our tests the cohesive energies of 22 transition metals missed by 0.4 eV per atom on average, and a compound carries its elements' errors in proportion.", "The states at the Fermi level are averaged over about 0.1 eV.", "A label such as Mo1 counts that element's sites, in the structure's order.", "The formation energy is relative to bcc Ta, bcc V and bcc Mo.", "Our list of phases has no other structure of this formula, so none was compared."], "values": {"formation_energy_eV_per_atom": -0.149, "energy_above_hull_meV_per_atom": 38, "cohesive_energy_eV_per_atom": 6.39, "band_gap_eV": 0.0, "states_at_fermi_level_per_eV_per_atom": 0.64, "unenhanced_sommerfeld_coefficient_mJ_per_K2_per_mol_of_atoms": 1.51, "density_g_per_cm3": 12.2, "volume_Å3_per_atom": 15.89, "magnetic_order": "none", "formation_energy_with_spin_orbit_eV_per_atom": -0.155, "band_gap_with_spin_orbit_eV": 0.0, "states_at_fermi_level_with_spin_orbit_per_eV_per_atom": 0.62, "dimensions_of_bonding": 3, "is_polar": false, "nearest_neighbours_Å": {"V–Mo": 2.69, "Ta–Mo": 2.76}, "neighbours": {"Ta": "8 Mo (4 at 2.76 and 4 at 2.77 Å), 1 V at 3.13 Å and 5 Ta (4 at 3.17 and 1 at 3.23 Å)", "V": "8 Mo at 2.69 Å, 2 Ta at 3.13 Å and 4 V at 3.17 Å", "Mo1": "8 Ta at 2.76 Å and 6 Mo (4 at 3.17 and 2 at 3.25 Å)", "Mo2": "4 V at 2.69 Å, 4 Ta at 2.77 Å and 6 Mo (1 at 2.99, 4 at 3.17 and 1 at 3.25 Å)"}, "lowest_mixture_of_other_formulas": [{"formula": "Ta2Mo3", "space_group": "I4/mmm", "share_of_atoms": 0.641, "formation_energy_eV_per_atom": -0.199, "structure_is_from": "Alexandria"}, {"formula": "Ta2V3Mo", "space_group": "R-3m", "share_of_atoms": 0.231, "formation_energy_eV_per_atom": -0.18, "structure_is_from": "Alexandria"}, {"formula": "V2Mo3", "space_group": "R-3m", "share_of_atoms": 0.128, "formation_energy_eV_per_atom": -0.137, "structure_is_from": "Alexandria"}], "energy_above_that_mixture_meV_per_atom": 38}, "structure": {"cell": {"a": 3.169, "c": 9.494}, "sites": [["Ta", "2g", 0, 0, 0.3297], ["V", "1a", 0, 0, 0], ["Mo", "1d", 0.5, 0.5, 0.5], ["Mo", "2h", 0.5, 0.5, 0.1575]], "relaxed_in": "r²SCAN", "before_relaxation": {"source": "a calculated one from the Alexandria database", "space_group": "P4/mmm", "cell": {"a": 3.188, "c": 9.516}, "sites": [["Ta", "2g", 0, 0, 0.3295], ["V", "1a", 0, 0, 0], ["Mo", "1d", 0.5, 0.5, 0.5], ["Mo", "2h", 0.5, 0.5, 0.1575]]}}, "notes_on_the_results": {"notes": ["The relaxed crystal is itself among the listed phases, one from Alexandria.", "No lower state came from starting with parallel or opposed spins."]}, "run_times": {"relaxation_and_ground_state": ["The learned potential PET-OMat, first guess at the structure, which DFT may not use (6 atoms): 12 s on 4 vCPUs (AMD EPYC).", "r²SCAN single point, 20 runs: from 4 s (6 atoms, 100 k-points, spin-polarised) to 16 s (12 atoms, 200 k-points, spin-polarised, light settings) on 4 vCPUs (AMD EPYC), summing to 2.4 min.", "r²SCAN relaxation (6 atoms, 392 k-points, 5 steps): 8 s on 4 vCPUs (AMD EPYC).", "r²SCAN relaxation (6 atoms, 968 k-points, 4 steps): 7 s on 16 vCPUs (AMD EPYC).", "r²SCAN single point with band energies (6 atoms, 432 k-points, bands at 234 k-points): 10 s on 4 vCPUs (AMD EPYC).", "r²SCAN single point with density of states (6 atoms, 243 k-points, 1,944-point k-mesh for the density of states): 7 s on 4 vCPUs (AMD EPYC).", "r²SCAN+SOC single point with density of states (6 atoms, 243 k-points, 1,944-point k-mesh for the density of states): 12 s on 16 vCPUs (Intel Xeon).", "Together these used 17 vCPU-minutes."]}}